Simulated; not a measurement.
{"formula": "CuMg30NiO32", "space_group": "P4/mmm", "property": "relaxed structure and formation energy", "method": {"name": "r²SCAN+U (U = 2.4 eV on Ni)", "program": "dft", "known_error": "On oxides and halides with a U in our tests, it missed measured formation enthalpies by 0.03 eV per atom and volumes by 1% on average. Its competing phases and elements may have used any of our builds. Put on one zero, their energies agreed within 0.13 meV per atom in nine of ten, but about one magnetic run in fifty ended in another state."}, "notes": ["A learned potential took the relaxation's first steps, and DFT finished it. No distortion of lower symmetry was looked for, except any that an order of spins or orbitals brings, so the crystal may be unstable against one.", "The hull is built from a list of measured and predicted phases of these elements, in the same method. Most of those were relaxed by a learned potential and then loosely by DFT, which in a few left the potential's cell as it was.", "The energies of the metals with a U, and of O₂, F₂ and Cl₂, each have a shift that is fitted to measured formation enthalpies.", "A label such as Mg1 counts that element's sites, in the structure's order.", "The formation energy is relative to fcc Cu, hcp Mg, Ni's fitted energy and O₂'s fitted energy.", "r²SCAN binds monovalent Cu in oxides too weakly against divalent Cu and the metal, by about 0.1 eV for each Cu atom in our test against measurement. So it makes Cu₂O unstable against CuO and Cu, though the real one is stable.", "r²SCAN+U can choose the wrong magnetic order, or give one to a crystal that really has none."], "caution": "Some of these results are doubtful; see the notes after them.", "structure": {"cell": {"a": 8.426, "c": 8.375}, "sites": [["Cu", "1a", 0, 0, 0], ["Mg", "1b", 0, 0, 0.5], ["Mg", "1d", 0.5, 0.5, 0.5], ["Mg", "2e", 0, 0.5, 0.5], ["Mg", "2f", 0, 0.5, 0], ["Mg", "4j", 0.25, 0.25, 0], ["Mg", "4k", 0.2499, 0.2499, 0.5], ["Mg", "8s", 0.251, 0, 0.248], ["Mg", "8t", 0.2507, 0.5, 0.2492], ["Ni", "1c", 0.5, 0.5, 0], ["O", "2g", 0, 0, 0.2426], ["O", "2h", 0.5, 0.5, 0.2517], ["O", "4i", 0, 0.5, 0.2512], ["O", "4l", 0.2572, 0, 0], ["O", "4m", 0.2478, 0, 0.5], ["O", "4n", 0.2496, 0.5, 0], ["O", "4o", 0.2499, 0.5, 0.5], ["O", "8r", 0.2498, 0.2498, 0.2498]], "relaxed_in": "r²SCAN+U (U = 2.4 eV on Ni)", "before_relaxation": {"source": "a calculated one from the Materials Project", "space_group": "P4/mmm", "cell": {"a": 8.509, "c": 8.51}, "sites": [["Cu", "1a", 0, 0, 0], ["Mg", "1b", 0, 0, 0.5], ["Mg", "1d", 0.5, 0.5, 0.5], ["Mg", "2e", 0, 0.5, 0.5], ["Mg", "2f", 0, 0.5, 0], ["Mg", "4j", 0.2498, 0.2498, 0], ["Mg", "4k", 0.25, 0.25, 0.5], ["Mg", "8s", 0.2495, 0, 0.2495], ["Mg", "8t", 0.2503, 0.5, 0.2496], ["Ni", "1c", 0.5, 0.5, 0], ["O", "2g", 0, 0, 0.2533], ["O", "2h", 0.5, 0.5, 0.2513], ["O", "4i", 0, 0.5, 0.2499], ["O", "4l", 0.2534, 0, 0], ["O", "4m", 0.25, 0, 0.5], ["O", "4n", 0.2488, 0.5, 0], ["O", "4o", 0.2501, 0.5, 0.5], ["O", "8r", 0.25, 0.25, 0.2498]]}}, "values": {"formation_energy_eV_per_atom": -2.913, "energy_above_hull_meV_per_atom": 10, "band_gap_eV": 0.76, "density_g_per_cm3": 3.81, "volume_Å3_per_atom": 9.29, "magnetic_order": "ferrimagnetic", "kind_of_order_is_decided_in_this_method": false, "net_moment_μB_per_formula_unit": 1.0, "dimensions_of_bonding": 3, "is_polar": false, "nearest_neighbours_Å": {"Cu–O": 2.03, "Mg–O": 2.05, "Ni–O": 2.11}, "neighbours": {"Cu": "6 O (2 at 2.03 and 4 at 2.17 Å) [CuO₆ octahedron]", "Mg1, Mg2, Mg3, Mg5, Mg6, Mg7 and Mg8": "6 O at 2.08 to 2.16 Å [MgO₆ octahedron]", "Mg4": "6 O (2 at 2.05 and 4 at 2.10 Å) [MgO₆ octahedron]", "Ni": "6 O at 2.11 Å [NiO₆ octahedron]", "O1": "1 Cu at 2.03 Å and 5 Mg (4 at 2.12 and 1 at 2.16 Å)", "O2 and O6": "5 Mg at 2.08 to 2.11 Å and 1 Ni at 2.11 Å", "O3, O5, O7 and O8": "6 Mg at 2.08 to 2.12 Å", "O4": "5 Mg (1 at 2.05, 2 at 2.08 and 2 at 2.11 Å) and 1 Cu at 2.17 Å"}, "shortest_distances_of_other_pairs_Å": {"Mg–Mg": 2.95, "Mg–Ni": 2.96, "Cu–Mg": 2.96}, "lowest_mixture_of_other_formulas": [{"formula": "MgO", "space_group": "Fm-3m", "share_of_atoms": 0.844, "formation_energy_eV_per_atom": -3.047, "structure_is_from": "the Materials Project"}, {"formula": "Mg3NiO4", "space_group": "Pm-3m", "share_of_atoms": 0.125, "formation_energy_eV_per_atom": -2.607, "structure_is_from": "the Materials Project"}, {"formula": "CuO", "space_group": "C2/c", "share_of_atoms": 0.031, "formation_energy_eV_per_atom": -0.845, "structure_is_from": "the Materials Project"}], "energy_above_that_mixture_meV_per_atom": 10}, "notes_on_the_results": {"notes": ["The lowest orders that were compared lie within 1 meV per magnetic atom of each other, so in this method the crystal would order only below about 10 K, if at all, unless other pairs of spins couple more strongly.", "Through its 6 O, Cu shares edges with 12 Mg, and corners with 6 Mg. Through its 6 O, each Mg shares edges with 0 to 1 Cu, 10 to 12 Mg and 0 to 1 Ni, and corners with 0 to 2 Cu, 2 to 6 Mg (Mg–O–Mg 177 to 180°) and 0 to 2 Ni. Through its 6 O, Ni shares edges with 12 Mg, and corners with 6 Mg.", "The magnetic order is undecided, since the lowest states are too close to rank with confidence.", "Occupations of the d shells' natural orbitals, out of 1 for each spin, with U = 2.4 eV on Ni: Ni, majority 1.00 × 5 and minority 1.00 × 3, 0.15 × 2.", "Whether the band gap is direct is left open, since the calculated cell is nearly 32 copies of a smaller one, whose bands it folds together.", "The crystal has moments on Cu, which has no U, and in our tests on such compounds the gap in r²SCAN+U was typically a third of HSE06's."]}, "run_times": {"relaxation_and_ground_state": ["The learned potential PET-OMat, first guess at the structure, which DFT may not use (64 atoms): 11 s on 4 vCPUs (AMD EPYC).", "r²SCAN+U single point, 15 runs: from 18 s (64 atoms, 36 k-points, light settings) to 2.1 min (128 atoms, 75 k-points, spin-polarised) on 16 vCPUs (Intel Xeon), summing to 13 min.", "r²SCAN+U search for the lowest filling of the orbitals (64 atoms, 4 k-points, spin-polarised, light settings): 4.6 min on 4 vCPUs (Intel Xeon).", "r²SCAN+U relaxation (64 atoms, 36 k-points, spin-polarised, 6 steps): 51 s on 16 vCPUs (Intel Xeon).", "r²SCAN+U single point with band energies, 2 runs (64 atoms, 150 k-points, spin-polarised): 85 s (bands at 21 k-points) and 89 s (bands at 46 k-points) on 16 vCPUs (Intel Xeon).", "Together these used 4.8 vCPU-hours."]}}